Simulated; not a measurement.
{"formula": "La2O(CN2)2", "space_group": "C2/c", "property": "elastic stiffness", "method": {"name": "r²SCAN, from the stresses under strains of about 1% with the atoms relaxed, at 0 K", "program": "dft", "known_error": "In our tests of r²SCAN on semiconductors and insulators without moments, the bulk modulus was typically 6% from the measured one (167 crystals), and the shear modulus 4%, mostly too high (57)."}, "notes": ["The constants are the independent ones, in Voigt's notation, with x along a and y in the plane of a and b.", "The first three moduli are a polycrystal's, as Hill's means of Reuss's and Voigt's bounds, and they give the sound speeds and the Debye temperature. The hydrostatic bulk modulus is a single crystal's, in the limit of zero pressure. The minimum conductivity is Cahill's estimate of what vibrations alone would carry in the same solid fully disordered, at high temperature, and isn't the crystal's.", "An elastically stable crystal can still have unstable vibrations.", "The remaining notes are on the crystal's structure and ground state.", "The gap in r²SCAN is typically 20 to 30% too narrow, by our tests."], "values": {"bulk_modulus_GPa": 98.9, "shear_modulus_GPa": 39.0, "young_modulus_GPa": 103, "poisson_ratio": 0.33, "elastically_stable": true, "elastic_constants_GPa": {"C11": 168, "C12": 65.2, "C13": 67.5, "C22": 163, "C23": 77.3, "C33": 145, "C44": 39.7, "C55": 42.3, "C66": 29.9, "C15": 13.7, "C25": 7.3, "C35": 0.6, "C46": 6.8}, "density_g_per_cm3": 4.96, "hydrostatic_bulk_modulus_GPa": 98.2, "bulk_modulus_bounds_GPa": [98.2, 99.6], "shear_modulus_bounds_GPa": [37.8, 40.1], "universal_anisotropy_index": 0.33, "bulk_over_shear_modulus": 2.54, "young_moduli_along_x_y_z_GPa": [127, 115, 98.0], "linear_compressibilities_along_x_y_z_per_TPa": [3.41, 3.11, 3.67], "longitudinal_sound_speed_km_per_s": 5.52, "transverse_sound_speed_km_per_s": 2.8, "mean_sound_speed_km_per_s": 3.14, "debye_temperature_K": 389, "minimum_lattice_thermal_conductivity_W_per_m_K": 1.1}, "structure": {"cell": {"a": 13.54, "b": 6.262, "c": 6.108, "beta": 104.76}, "sites": [["La", "8f", 0.1006, 0.2146, 0.0754], ["C", "8f", 0.1526, 0.2736, 0.6116], ["O", "4e", 0, 0.9741, 0.25], ["N", "8f", 0.0922, 0.3823, 0.4705], ["N", "8f", 0.2084, 0.1582, 0.7523]], "relaxed_in": "r²SCAN", "starting_structure": "a measured one from the Crystallography Open Database"}, "ground_state": {"method": "r²SCAN", "program": "dft", "energy_above_hull_meV_per_atom": 0, "magnetic_order": "none"}, "run_times": {"this_property": ["r²SCAN relaxation in a fixed cell for the elastic constants, 9 runs (18 atoms, 75 k-points): from 8 s (4 steps) to 20 s (6 steps) on 16 vCPUs (AMD EPYC), summing to 2.1 min."]}}